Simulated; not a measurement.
{"formula": "Rb2NaAl6F21", "space_group": "C2", "property": "point defect", "of": {"defect": "O on F's site", "site": ["F", "4c", 0.0347, 0.6489, 0.2861]}, "method": {"name": "r²SCAN supercell at one k-point, searched from several starting structures in PBEsol, relaxed in VASP, given its energies by single points in our DFT code, corrected for its size, and set against HSE06's band edges", "program": "VASP 6.6.1 for the supercells' structures, with our DFT code for their energies, our DFT code for the band edges and the permittivity, and pydefect 0.10.1 for the correction", "known_error": "Twenty-four acceptors' levels were 0.26 eV from measured ones on average, and mostly too deep; formation energies were 0.5 eV off for Schottky and Frenkel pairs, nearly all in halides, and a like calculation of neutral oxygen vacancies was 0.8 eV off. All those tests but the oxygen vacancies' had VASP's energies for the supercells, and not our DFT code's. The cells weren't relaxed again in our DFT code, which would usually change the energies only slightly. A capture's relaxation and emission peak are more sensitive to that."}, "notes": ["The remaining notes are on the crystal's structure and ground state.", "The gap of a halide in r²SCAN is typically 25 to 35% too narrow, by our tests."], "caution": "Some of these results are doubtful; see the notes after them.", "structure": {"cell": {"a": 12.044, "b": 6.975, "c": 10.149, "beta": 113.2}, "sites": [["Rb", "4c", 0.1368, 0, 0.9067], ["Na", "2a", 0, 0.4787, 0], ["Al", "4c", 0.0635, 0.4651, 0.6909], ["Al", "4c", 0.1867, 0.2154, 0.31], ["Al", "4c", 0.1867, 0.716, 0.307], ["F", "2b", 0, 0.5127, 0.5], ["F", "4c", 0.0347, 0.6489, 0.2861], ["F", "4c", 0.0526, 0.2839, 0.3397], ["F", "4c", 0.1075, 0.2239, 0.1252], ["F", "4c", 0.1231, 0.4222, 0.8757], ["F", "4c", 0.1402, 0.717, 0.12], ["F", "4c", 0.1454, 0.9647, 0.3118], ["F", "4c", 0.1603, 0.2833, 0.6641], ["F", "4c", 0.1754, 0.6495, 0.712], ["F", "4c", 0.2308, 0.4656, 0.3133], ["F", "4c", 0.2305, 0.7045, 0.4989]], "relaxed_in": "r²SCAN", "starting_structure": "a measured one from the Crystallography Open Database"}, "values": {"host_band_gap_eV": 9.56, "stable_charges": [1, 0, -1], "transition_levels": [{"charges": "+1/0", "above_valence_band_eV": 1.54, "below_conduction_band_eV": 8.03}, {"charges": "0/-1", "above_valence_band_eV": 4.3, "below_conduction_band_eV": 5.26}], "formation_energy_with_fermi_level_at_valence_band_top_eV": {"+1": null, "0": 1.87, "-1": 6.17}, "formation_energy_with_fermi_level_in_mid_gap_eV": 1.39, "growth_for_these_energies": {"favours_the_defect": "most", "chemical_potentials_from_elements_at_0_K_eV": {"O": -1.1, "F": -2.95}, "in_equilibrium_with": ["O₂ gas at 1000 K and 1 bar", "solid AlF₃ from the Materials Project", "solid Al₂O₃ from the Materials Project"]}, "unpaired_electrons": {"+1": null, "0": 1, "-1": 0}, "capture_of_a_carrier": {"charge_before": 0, "captures": "electron", "zero_phonon_line_eV": 5.27, "relaxation_energy_eV": 2.35, "mean_phonon_energy_meV": 64, "huang_rhys_factor": null, "classical_barrier_to_nonradiative_capture_eV": null, "emission_peak_if_radiative_eV": 2.92, "emission_width_at_300_K_eV": 0.99}}, "ground_state": {"method": "r²SCAN", "program": "our DFT code", "energy_above_hull_meV_per_atom": 1, "magnetic_order": "none"}, "notes_on_the_results": {"notes": ["By its imaginary polar vibration the perfect crystal would distort at 0 K, and these numbers are for the undistorted form.", "Charges from +1 to −1 were calculated, in a supercell of 90 atoms whose images lie 10.1 Å apart. There, at one mean-value k-point, away from Γ, VASP relaxed twelve defect structures with PBEsol, and then, with r²SCAN, the best at each charge that the defect held. A relaxation stops, often at its first step in the second functional, once it is predicted to gain under 4 meV more in the first or 8 meV in the second, and that gain is counted. One that runs out of steps may have up to 50 meV left. The size correction (after Kumagai and Oba) uses a static permittivity taken as 4.8 to 11.6 by axis. In our DFT code's perturbation theory with r²SCAN a polar vibration is imaginary, at 26i cm⁻¹, so the crystal has no static permittivity of its own, and that vibration is taken as real and very soft. Of three sites it is on the one that is lowest at a charge of −1, by 0.40 and 1.33 eV in PBEsol. Its other charges were started only there, and on another site its levels may differ. Of the eleven sites that F has, only three were calculated.", "Aligned by the mean electrostatic potential, HSE06's valence-band top lies 1.14 eV below r²SCAN's, and its conduction-band bottom 0.19 eV above r²SCAN's, whose gap is 8.24 eV with the supercell's settings. Unless it is said below, a deep level stays put while those edges move, so its depth changes by that edge's shift.", "The formation energies and levels are from single points in our DFT code with r²SCAN, at the same k-point, on the structures that VASP relaxed: the perfect cell's and the defect's at charges of +1, 0 and −1. The elements' energies are our DFT code's too, as the chemical potentials are. The structures, the spins, the orbitals that decide which states count and the relaxation that follows a capture are VASP's. So are r²SCAN's own gap and band edges above, and the energy by which the perfect crystal traps a carrier, which therefore compares only roughly with the energies here.", "At a charge of −1, it has 2 Al at 1.73 Å, where F had 2 Al at 1.82 Å. At a charge of 0, with one unpaired electron and 86% of the atoms' spin on one O, it has 2 Al at 1.85 Å, where F had 2 Al at 1.82 Å. At a charge of +1, it has 1 F at 1.49 Å and 2 Al at 1.87 to 1.97 Å, where F had 2 Al at 1.82 Å, and one F atom has moved 1.4 Å towards the defect's site.", "These energies put the crystal 1 meV per atom above its competing phases of other formulas, which is within the functional's error, so it is taken as level with them, which narrows the chemical potentials' range or fixes them.", "At a charge of 0 the defect can capture an electron from the conduction-band bottom, which frees 5.27 eV. The atoms then move, by 3.9 amu^½ Å in mass-weighted distance, and give 2.35 eV to phonons, so the emission peaks at 2.92 eV. Of that relaxation, 0.72 eV is the correction for the cell's size, mostly for the ions' polarisation beyond it. The motion and its forces are only those within the cell. By the forces that set off that motion, the phonons' mean energy is 64 meV. That makes the band 0.91 eV wide at half its height in the cold, and 0.99 eV at 300 K. The classical barrier to capture and the Huang–Rhys factor are too sensitive to the small forces that were left on the initial structure to be given. Any error in HSE06's gap passes into these energies. Stiff modes rule the phonons' mean energy, so a Huang–Rhys factor made from it would be a lower bound. In our tests in GaN, this method's emission peaks were 0.15 to 0.9 eV too low.", "F₂ and O₂ are taken as no richer than at 1000 K and 1 bar, and all else is at 0 K. With the Fermi level less than 3.39 eV below the conduction-band bottom its energy is below zero, so it would form until it had pushed the Fermi level back.", "By this method, the last hole at a charge of +1 is bound hardly more deeply, if at all, than one that traps itself in the perfect crystal, which gains 1.97 eV with its self-interaction avoided. So it may belong or pass to the host, and that charge may not be stable. Only the nearest neighbours are listed, so longer bonds may be left out. HSE06 often makes so wide a gap too narrow, by a few tenths of an eV or, in the widest, by over 2 eV, so levels may lie further from one edge or both than is given, and one just inside the true gap may be missed. The edges' error also passes into the formation energies of charged states, and of those with a shallow or localised carrier.", "With two or more holes, this defect may have a lower structure than the search found, since the atoms around it can then bond or move in more ways than were tried. So the values that this is likeliest to change aren't given, and the others are for the structures that were found."]}, "run_times": {"this_property": ["Our DFT code, r²SCAN single point (30 atoms, 24 k-points): 17 s on 4 vCPUs (Intel Xeon).", "Our DFT code, HSE06 single point with band energies (30 atoms, 15 k-points, bands at 1 k-point): 96 s on 16 vCPUs (AMD EPYC).", "Our DFT code, r²SCAN single point with band energies (30 atoms, 63 k-points, bands at 4 k-points): 12 s on 16 vCPUs (AMD EPYC).", "Our DFT code, r²SCAN DFPT Γ-point phonons, permittivity and Born charges with their ground state (30 atoms, 24 k-points, further k-points of its own for the field's response): 72 s on 16 vCPUs (AMD EPYC).", "pydefect, finite-size charge corrections, 13 runs: 2 to 3 s each on 4 vCPUs, summing to 31 s.", "Our DFT code, r²SCAN single point, 4 runs (90 atoms, 1 k-point): from 21 s (charged cell) to 92 s (spin-polarised) on 4 vCPUs (Intel Xeon), summing to 2.6 min.", "Its runs, timed or not, include those on the perfect crystal, and any on an element, but not those behind its hull of competing phases."]}}